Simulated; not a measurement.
{"formula": "Ba3SbO6", "space_group": "P2_1/c", "property": "magnetic moments under pressure", "method": {"name": "r²SCAN, from cells of slightly less and more volume with the shape and atoms relaxed, at 0 K", "program": "dft", "known_error": "In our tests of r²SCAN on three strongly magnetic metals, the net moment's fall with pressure was within 12% of the measured one in two of them, but three times too small in YFe₂, and in 29 crystals whose d ln m/d ln V was 1 or more, another meta-GGA found no magnetic order in half, and typically differed by a factor of two in the rest."}, "notes": ["The values leave out spin–orbit coupling.", "The remaining notes are on the crystal's structure and ground state.", "r²SCAN can give a metal moments that are too large, or that the real one lacks, and can choose the wrong order."], "caution": "The crystal's structure or ground state is in some doubt; see the notes after the results.", "values": {"log_moment_slope_with_log_volume": 0.23, "hydrostatic_bulk_modulus_GPa": 92.3}, "structure": {"cell": {"a": 6.218, "b": 6.374, "c": 10.77, "beta": 124.87}, "sites": [["Ba", "2a", 0, 0, 0], ["Ba", "4e", 0.2614, 0.0395, 0.7475], ["Sb", "2d", 0.5, 0, 0.5], ["O", "4e", 0.1936, 0.0416, 0.2863], ["O", "4e", 0.2851, 0.6802, 0.0405], ["O", "4e", 0.3858, 0.2481, 0.0593]], "relaxed_in": "r²SCAN", "starting_structure": "a calculated one from the Alexandria database"}, "ground_state": {"method": "r²SCAN", "program": "dft", "energy_above_hull_meV_per_atom": 72, "magnetic_order": "ferromagnetic", "kind_of_order_is_decided_in_this_method": false}, "notes_on_the_results": {"notes": ["With 2% less and more volume (steps of 0.02 in ln V), and the shape and atoms relaxed, in the same magnetic order, the pressure changes by +1.93 and −1.76 GPa, which is a bulk modulus of 92.3 GPa. Each 1% of volume changes a by 0.26%, b by 0.37% and c by 0.33%, and the angles too.", "The integral of the spin density's size, which is 0.12 μB per atom, changes by −0.45% when squeezed and by +0.46% when stretched, so d ln m/d ln V is 0.23. The net moment doesn't change.", "The remaining notes are on the crystal's structure and ground state.", "The magnetic order is undecided, since the lowest states are too close to rank with confidence.", "The crystal's carriers and moments are those of holes in its anions' p bands. A functional without exact exchange spreads such holes too far, and so can a hybrid on the same symmetric structure. A real crystal would probably trap them, on single anions or in bonds between two, and not be a magnetic metal."]}, "run_times": {"this_property": ["r²SCAN relaxation in a fixed cell, 7 runs (20 atoms, 240 k-points, spin-polarised): from 45 s (1 step) to 1.9 min (4 steps) on 16 vCPUs (AMD EPYC), summing to 8.6 min."]}}